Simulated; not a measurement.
{"formula": "Zn(O2)F2", "space_group": "P2/c", "property": "band gap", "method": {"name": "HSE06, without phonons or spin–orbit coupling", "program": "dft", "known_error": "We have no test on such magnets, and in our tests on 44 magnetic insulators of 3d metals HSE06 missed the measured gap by 0.7 eV on average."}, "notes": ["Whether the gap is direct is judged in the zone of the magnetic cell, which is twice as large as the crystal's primitive cell and folds its bands.", "The remaining notes are on the crystal's structure and ground state.", "A non-collinear magnetic order, of which none was calculated, may be lower.", "r²SCAN+rVV10 can choose the wrong magnetic order, or give one to a crystal that really has none."], "structure": {"cell": {"a": 8.045, "b": 3.092, "c": 5.378, "beta": 90.67}, "sites": [["Zn", "2e", 0, 0.2492, 0.25], ["O", "4g", 0.425, 0.1895, 0.248], ["F", "4g", 0.121, 0.2509, 0.9189]], "relaxed_in": "r²SCAN+rVV10", "starting_structure": "a calculated one from the Alexandria database"}, "values": {"band_gap_eV": 4.82, "gap_type": "indirect, but nearly direct", "least_direct_gap_eV": 4.83, "sizes_of_the_largest_moments_within_atomic_spheres_μB": {"O": 0.56}}, "ground_state": {"method": "r²SCAN+rVV10", "program": "dft", "energy_above_hull_meV_per_atom": 60, "band_gap_eV": 2.92, "magnetic_order": "antiferromagnetic"}, "notes_on_the_results": {"notes": ["The remaining notes are on the crystal's structure and ground state.", "The crystal's relaxation began in space group P-3m1 with 5 atoms in the primitive cell, and didn't keep that symmetry."]}, "run_times": {"this_property": ["HSE06 single point with band energies (20 atoms, 36 k-points, bands at 5 k-points, spin-polarised): 71 s on 16 vCPUs (AMD EPYC)."]}}